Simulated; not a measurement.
{"formula": "In2UBr2Cl4", "space_group": "C2/m", "property": "magnetic ordering temperature, exchange couplings and magnons", "method": {"name": "r²SCAN+U (U = 1 eV on uranium) fit to collinear orders' energies, with a classical Monte Carlo", "program": "The DFT code and UppASD 6.0.2", "known_error": "Our tests had too few crystals with such spins to give its error."}, "notes": ["These values belong to the calculated collinear order, which may well not be the real one, and another order would have others.", "The couplings are from the energies of collinear orders, with the relaxed crystal held. 12 runs were made, in cells of up to 36 atoms. The k-meshes have 12 to 24 points.", "The Curie–Weiss temperature is much rougher than an ordering temperature, and can have the wrong sign where couplings compete.", "With the same couplings, quantum spins S would have mean-field and Curie–Weiss temperatures (S + 1)/S times as large as these classical ones.", "With a U the couplings and magnons may still be too strong. Classical spins order too low, which can hide that in the temperature.", "The remaining notes are on the crystal's structure and ground state.", "The ground state's moments on uranium are the spins alone, without the orbital moments that spin–orbit coupling brings. The real moments on uranium, and their order, may be quite different, or they may vanish.", "In our tests on UO₂, CeO₂ and CeF₃, the gap in r²SCAN+U was about 1 to 3 eV too narrow (against the measured gaps in Chen and Kaltsoyannis, J. Phys. Chem. C 126, 11426, 2022; Lukens et al., Chemical Science, 2023; and Itoh et al., Journal of Luminescence, 2009).", "r²SCAN+U can choose the wrong magnetic order, or give one to a crystal that really has none."], "caution": "Some of these results are doubtful; see the notes after them.", "structure": {"cell": {"a": 12.887, "b": 7.217, "c": 6.783, "beta": 95.12}, "sites": [["In", "4i", 0.2991, 0, 0.7522], ["U", "2a", 0, 0, 0], ["Br", "4i", 0.1385, 0, 0.3405], ["Cl", "8j", 0.1201, 0.2507, 0.8525]], "relaxed_in": "r²SCAN+U (U = 1 eV on uranium)", "starting_structure": "a calculated one from the Alexandria database"}, "values": {"curie_temperature_K": null}, "ground_state": {"method": "r²SCAN+U", "program": "dft", "energy_above_hull_meV_per_atom": 79, "magnetic_order": "ferromagnetic", "kind_of_order_is_decided_in_this_method": false}, "notes_on_the_results": {"notes": ["The fit is too poor for any of the figures below to be given as a value. Such a misfit comes from couplings of more than two spins, from orbitals that are filled differently in different orders, or from longer couplings than could be fitted.", "They are fitted to E = −Σ J e·e over pairs of unit vectors, so a positive J favours parallel spins. There are 3 couplings, out to 7.4 Å, which take in those of longer bonds. Of the couplings, 2 are too small to tell from none, and taken as none. The fit misses the energies by 0.02 meV per spin, where those energies span 0.06 meV per spin. The spins are U 2.0 μB, by the orders' net moments. Spin–orbit coupling is left out, and the functional describes the f moments of U badly, so what follows may be far from the truth.", "The chief couplings in meV, each with the first atom's number of such neighbours: U–U +0.01 (2 at 6.78 Å).", "All of one atom's couplings add up to: U +0.02 meV.", "In the model this order is stable against every small turn, so no spiral, canting or other order lies lower.", "In a classical Monte Carlo (UppASD) it orders at 0.00 K, against 0.09 K in mean field. Its couplings of over a twentieth of the strongest join the spins only into chains. The Monte Carlo's figure then rests on what little holds the order together, and on the shape of the sample that was simulated, so it isn't given as a value. Whether and where the real crystal orders would also depend on quantum fluctuations and on the anisotropy, which is left out. The Curie–Weiss temperature is +0.09 K for these classical spins.", "Magnons, by UppASD's linear spin-wave theory without anisotropy: their band is 0.05 meV wide, and some spins twist almost freely, at least in one direction, so no stiffness is given for the long waves.", "The remaining notes are on the crystal's structure and ground state.", "The magnetic order is undecided, since the lowest states are too close to rank with confidence."]}, "run_times": {"this_property": ["r²SCAN+U single point, 8 runs (spin-polarised): from 23 s (18 atoms, 18 k-points) to 2.8 min (36 atoms, 12 k-points) on 16 vCPUs (Intel Xeon), summing to 8.0 min.", "r²SCAN+U single point, 4 runs (18 atoms, spin-polarised): from 84 s (16 k-points) to 2.1 min (18 k-points) on 4 vCPUs (Intel Xeon), summing to 7.2 min.", "UppASD, classical Heisenberg Monte Carlo temperature scan with the model's ground state and spin waves (1 spin and 1 coupling per cell, supercells of some thousands of spins): 21 s on 16 vCPUs (Intel Xeon).", "Together these used 2.7 vCPU-hours."]}}